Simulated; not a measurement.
{"formula": "Zn4B6O12S", "space_group": "I-43m", "property": "Pockels effect", "method": {"name": "r²SCAN perturbation theory for χ⁽²⁾, the Raman tensors, the Born charges and the vibrations at Γ, in a clamped cell at 0 K and at low optical frequency", "program": "The DFT code, with our own scripts for combining those by Veithen, Gonze and Ghosez's formula", "known_error": "In our tests on ten bulk crystals with gaps over 1.5 eV in r²SCAN, a main entry was typically 16% from the measured one and 0.6 to 1.3 times it, but three or four times off against films of AlN and GaN, and other entries were rougher."}, "notes": ["r is in Voigt's notation, with x, y and z along a, b and c. Symmetry gives the entries that aren't listed, and all change sign in the inverted crystal.", "Each largest value is over all polarisations of the light and directions of the field. The field's sense, which isn't given, is the one that makes r positive, and its parts' signs follow that.", "A field E changes the refractive index n by −n³rE/2.", "A direction in square brackets is a lattice vector's.", "r²SCAN can make the gap of an oxide of Zn far too narrow and the electrons' response too large, as in our tests it made ZnO's d₃₃ three times what Zu et al. (arXiv:2304.14532) measured.", "The remaining notes are on the crystal's structure and ground state.", "The gap in r²SCAN is typically 20 to 30% too narrow, by our tests."], "values": {"largest_r_pm_per_V": 0.5, "largest_n3r_pm_per_V": 2.96, "largest_n3r_over_the_permittivity_along_the_field_pm_per_V": 0.4, "of_the_largest_r": {"light_polarised": "along [111]", "field": "along [111]", "electrons_part_pm_per_V": -0.36, "ions_part_pm_per_V": 0.86, "clamped_permittivity_along_the_field": 7.4, "vibrations_that_give_most": [{"frequency_cm-1": 186, "part_pm_per_V": 0.78, "kinetic_energy": "68% on O and 25% on Zn"}]}, "r_pm_per_V": {"r41": 0.44}, "electrons_parts_pm_per_V": {"r41": -0.31}, "ions_parts_pm_per_V": {"r41": 0.74}, "refractive_index": 1.806}, "structure": {"cell": {"a": 7.622}, "sites": [["Zn", "8c", 0.1711, 0.1711, 0.1711], ["B", "12d", 0.25, 0.5, 0], ["O", "24g", 0.1429, 0.1429, 0.425], ["S", "2a", 0, 0, 0]], "relaxed_in": "r²SCAN", "starting_structure": "a measured one from the Crystallography Open Database"}, "ground_state": {"method": "r²SCAN", "program": "dft", "energy_above_hull_meV_per_atom": 0, "magnetic_order": "none"}, "notes_on_the_results": {"notes": ["The electrons' response keeps r²SCAN's own gap, which is about 5.4 eV on its k-mesh, though a mesh can miss the band edges. The cell is clamped, as above its acoustic resonances, so the part that a piezoelectric strain adds is left out.", "The product n³r is largest for about the same light and field as r.", "The ratio of n³r to the clamped permittivity along the field is largest for about the same light and field as r."]}, "run_times": {"this_property": ["r²SCAN DFPT Raman tensors and χ⁽²⁾ with their ground state (23 atoms, 3×3×3 k-mesh, further k-points of its own for the field's response): 27 s on 16 vCPUs (AMD EPYC).", "r²SCAN DFPT Γ-point phonons, permittivity and Born charges with their ground state (23 atoms, 4×4×4 k-mesh, further k-points of its own for the field's response): 47 s on 16 vCPUs (AMD EPYC).", "Together these used 20 vCPU-minutes."]}}